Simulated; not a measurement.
{"formula": "PtS", "space_group": "P4_2/mmc", "property": "relaxed structure and ground state", "method": {"name": "r²SCAN-L", "program": "VASP 6.6.1", "in_general": "The crystal is relaxed with density functional theory in VASP, a plane-wave PAW code, using r²SCAN-L, a meta-GGA functional that takes the density's Laplacian in place of the orbitals' kinetic energy, with spin. DFT starts from a learned potential's guess (PET-MAD or PET-OMat) where that lies near the starting structure, and from the starting structure too where the guess goes far. A few collinear magnetic orders are tried wherever a moment survives, and the relaxation keeps the starting symmetry unless such an order lowers it. All this is at 0 K, for perfectly ordered crystals, without zero-point energy, spin–orbit coupling, a Hubbard U or long-range dispersion forces. VASP gives the energies, forces and stresses, and our own optimiser moves the atoms and the cell, with the stress corrected for the finite cutoff. With moments it converges badly in VASP at these settings. In our tests on 16 small magnets a tenth of its runs failed, and only four crystals had a result after four or more hours on 16 CPUs. Four elements that it doesn't take here converged in it to energies that seem too low by over 0.1 eV per atom, and a compound could do the same.", "caveats": ["In our tests this functional took one or more elements, which it isn't run on, to energies that seem too low by over 0.1 eV per atom. A compound could do the same."]}, "structure": {"cell": {"a": 3.519, "c": 6.15}, "sites": [["Pt", "2c", 0, 0.5, 0], ["S", "2e", 0, 0, 0.25]], "relaxed_in": "r²SCAN-L", "starting_structure": "a measured one from the Crystallography Open Database", "before_relaxation": {"space_group": "P4_2/mmc", "cell": {"a": 3.47, "c": 6.1}, "sites": [["Pt", "2c", 0, 0.5, 0], ["S", "2e", 0, 0, 0.25]]}}, "values": {"volume_Å3_per_atom": 19.04, "density_g_per_cm3": 9.91, "formation_energy_eV_per_atom": -0.495, "band_gap_eV": 0.52, "least_direct_gap_eV": 0.52, "magnetic_order": "none"}, "measured": ["Measured at an unlisted temperature: a = 3.470 Å and c = 6.100 Å (Bannister, Mineralogical Magazine and Journal of the Mineralogical Society, 1932; COD 1011334). Cells that old were often given in kX units, and so may be 0.2% too short. The relaxed volume is 3.7% larger."], "notes_on_the_results": {"notes": ["Relaxed PtS: space group P4_2/mmc, 4 atoms in the primitive cell, 19.04 Å³ per atom, 9.91 g/cm³", "Neighbours: Pt has 4 S at 2.34 Å [PtS₄ square, angles 82 to 98°]. S has 4 Pt at 2.34 Å. The shortest Pt–Pt distance is 3.52 Å.", "Formation energy: −0.495 eV per atom, from fcc Pt (space group Fm-3m) and orthorhombic S₈ (space group Fddd).", "Magnetism: no moments survive from a start with parallel spins.", "Band gap (r²SCAN-L): 0.52 eV, direct, at M."]}, "run_times": {"this_calculation": ["VASP, r²SCAN-L single point, 3 runs (4 atoms): from 48 s (64 k-points, spin-polarised, light settings) to 80 s (294 k-points) on 4 vCPUs (AMD EPYC), summing to 3.2 min.", "The learned potential PET-OMat, finite-difference Hessian to precondition DFT's relaxation (4 atoms): 10 s on 4 vCPUs (AMD EPYC).", "VASP, r²SCAN-L relaxation (4 atoms, 128 k-points, 3 steps): 2.9 min on 4 vCPUs (AMD EPYC).", "VASP, r²SCAN-L single point with band energies (4 atoms, 294 k-points, bands at 165 k-points): 2.1 min on 4 vCPUs (AMD EPYC).", "Together these used 34 vCPU-minutes."]}}